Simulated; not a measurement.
{"material": "amorphous Hf₆₂Ta₂₈Bi₁₀ oxide", "family": "optical oxide films and glasses", "design": {"base": "Hf", "second": "Ta", "second_percent": 28, "third": "Bi", "third_percent": 10, "fourth": null, "fourth_percent": 0}, "nominal_atomic_percent": {"Bi": 3.24, "Hf": 20.06, "O": 67.64, "Ta": 9.06}, "method": "The learned potential PET-MAD-S 1.6 cooled 6 melts of about 99 atoms (starting temperature 4400 to 4500 K) at 96 to 99 K/ps, with its pressure corrected to DFT's, to 45% of their starting temperature, and then to 300 K in a few ps. r²SCAN+rVV10 then relaxed each glass's atoms and volume at 0 K. Springs kept the hot anions from pairing. So fast a quench leaves more disorder than a real glass has, and the composition may really crystallise or unmix. VASP then calculated the cells in r²SCAN+rVV10 at one k-point, without spin. A cell counts as relaxed if no force is over 0.15 eV/Å. A learned potential proposes how the ions follow a strain or a field, and directions in which it slides are pinned. That can leave one cell's modulus a fifth too high. The moduli are Voigt's averages, an upper bound. Neighbours are counted within 1.32 times the cation's usual distance to its three nearest anions, and their means are over the cations. The mean bond length averages each kind of bond's median. The formation energy is from the elements' crystals and molecules, whose runs had their own cutoff and k-meshes, with no correction. The electrons' responses are plain r²SCAN's. The spectrum is of independent electrons on a finer mesh, with the empty bands raised by HSE06's shift. Tauc's line is fitted where α is 30,000 to 200,000 per cm, and no gap is given where it ends well below the cells' lowest transitions. The index is at 633 nm, from ε∞ in a finite field, with that spectrum's dispersion.", "check_against_measurements": {"summary": "Against measurements on dense films and bulk glasses of oxides and oxynitrides, this method's mean error, and its root-mean-square error in a change, were: density 1% low and 5% (45 cases); Young's modulus 18% low and 21% (29 cases); index 1% high and 3% (34 cases); dielectric constant κ 3% low and 37% (76 cases); Tauc gap 13% low and 23% (31 cases, and 1 with no value). Over amorphous materials of all sorts, they were 1% high and 2% for 50 bond lengths, and 1% high and 13% for 53 coordination numbers. No formation energy or thermal conductivity was compared.", "properties": {"density": {"bar": "met", "least_change_taken_as_resolved": "12%"}, "Young's modulus": {"bar": "missed, with an error in a change of 21% (23% among films), against a bar of 11% and 64% for predicting no change", "least_change_taken_as_resolved": "26%"}, "refractive index": {"bar": "missed, with an error in a change of 4.1% among films, against a bar of 3.5% and 19% for predicting no change", "least_change_taken_as_resolved": "7%"}, "dielectric constant κ": {"bar": "missed, with an error in a change of 37% (45% among films), against a bar of 15% and 90% for predicting no change", "least_change_taken_as_resolved": "57%"}, "Tauc gap": {"bar": "missed, with an error in a change of 23%, against a bar of 9% and 39% for predicting no change", "least_change_taken_as_resolved": "26%"}, "mean bond length": {"bar": "missed, with an error in a change of 2.7% among films, against a bar of 2% and 22% for predicting no change", "least_change_taken_as_resolved": "4%"}, "mean coordination number": {"bar": "missed, with an error in a change of 13% (15% among films), against a bar of 10% and 69% for predicting no change", "least_change_taken_as_resolved": "17%"}}}, "density_g_per_cm3": {"mean": 8.907, "standard_error": 0.145, "cells": 6}, "youngs_modulus_gpa": {"mean": 123.603, "standard_error": 9.793, "cells": 6}, "refractive_index": {"mean": 2.122, "standard_error": 0.019, "cells": 4}, "static_dielectric_constant": {"mean": 19.138, "standard_error": 0.473, "cells": 4}, "tauc_gap_ev": {"mean": 4.629, "standard_error": 0.051, "cells": 4}, "mean_coordination": {"mean": 6.214, "standard_error": 0.087, "cells": 6}, "mean_bond_length_angstrom": {"mean": 2.095, "standard_error": 0.006, "cells": 6}, "formation_energy_ev_per_atom": {"mean": -3.337, "standard_error": 0.011, "cells": 6}, "reuss_lower_bound_on_youngs_modulus_gpa": 116.62, "neighbours": {"Bi": {"O": {"number": 6.0, "median_distance_angstrom": 2.355}}, "Hf": {"O": {"number": 6.433, "median_distance_angstrom": 2.105}}, "O": {"Bi": {"number": 0.269, "median_distance_angstrom": 2.355}, "Hf": {"number": 1.92, "median_distance_angstrom": 2.105}, "Ta": {"number": 0.779, "median_distance_angstrom": 1.981}}, "Ta": {"O": {"number": 5.796, "median_distance_angstrom": 1.981}}}, "spectrum": {"note": "Near and below the gap it includes the defect states that so fast a quench leaves.", "photon_energy_ev": [3.6, 4.1, 4.6, 5.1, 5.6, 6.1, 6.6, 7.1, 7.6], "epsilon_2": [0.0, 0.0, 0.002, 0.308, 1.046, 2.421, 3.803, 4.934, 5.513]}, "notes_on_the_results": {"remarks": ["HSE06's highest filled and lowest empty levels at Γ, which may be a defect's, lie 4.77, 4.81, 4.82, 4.72 eV apart in the cells. It puts the six levels on each side of the gap 1.02 eV further apart, on average, than r²SCAN does.", "Tauc's line is fitted to the cells' mean r²SCAN spectrum of independent electrons, raised by that much, where α is 30,000 to 200,000 cm⁻¹. α first reaches 10,000 cm⁻¹ at 4.95 eV and 100,000 cm⁻¹ at 5.55 eV.", "The cells' own indices are 2.146, 2.162, 2.083, 2.097, and those cells' mean density is 8.825 g/cm³."]}, "run_times": ["melt and quench on the learned potential PET-MAD-S 1.6 (with VASP's single points, to correct its pressure), 6 runs (99 atoms): 7,912 to 8,548 s each on 4 vCPUs (AMD EPYC).", "r²SCAN+rVV10 relaxation in VASP, 6 runs (99 atoms): 325 to 2,798 s each on 16 vCPUs (AMD EPYC, Intel Xeon).", "r²SCAN response to a field in VASP, 4 runs (99 atoms): 975 to 1,730 s each on 16 vCPUs (AMD EPYC, Intel Xeon).", "r²SCAN+rVV10 force constants in VASP, 4 runs (99 atoms): 461 to 665 s each on 16 vCPUs (AMD EPYC, Intel Xeon).", "r²SCAN+rVV10 elastic constants in VASP, 6 runs (99 atoms): 1,075 to 1,621 s each on 16 vCPUs (AMD EPYC, Intel Xeon).", "HSE06 levels in VASP, 4 runs (99 atoms): 165 to 356 s each on 16 vCPUs (AMD EPYC, Intel Xeon).", "r²SCAN optical spectrum in VASP, 4 runs (99 atoms): 544 to 1,034 s each on 16 vCPUs (AMD EPYC, Intel Xeon).", "r²SCAN response to a field in VASP (again, by damped steps, as the Born charges had missed their sum rule), 2 runs (99 atoms): 2,277 to 3,316 s each on 16 vCPUs (AMD EPYC, Intel Xeon)."]}